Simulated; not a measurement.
{"formula": "HgInPSe", "space_group": "R3m", "property": "a calculation that gave no result", "of": {"calculation": "a switching path"}, "method": {"name": "a switching path, for the crystal as relaxed in r²SCAN+rVV10", "program": "The DFT code for the ground state"}, "notes": ["The remaining notes are on the crystal's structure and ground state.", "The ground state's two gaps alone don't show whether spin–orbit coupling has inverted the bands."], "caution": "The crystal's structure or ground state is in some doubt; see the notes after the results.", "structure": {"cell": {"a": 4.213, "c": 21.064}, "sites": [["Hg", "3a", 0, 0, 0], ["In", "3a", 0, 0, 0.4868], ["P", "3a", 0, 0, 0.1171], ["Se", "3a", 0, 0, 0.6111]], "relaxed_in": "r²SCAN+rVV10", "starting_structure": "a calculated one, made by putting other elements into a structure from the Materials Project or the Crystallography Open Database and relaxing it with the learned potential PET-OMat"}, "ground_state": {"method": "r²SCAN+rVV10", "program": "dft", "energy_above_hull_meV_per_atom": 29, "magnetic_order": "none"}, "notes_on_the_results": {"notes": ["The polarisation would be the change from a reference, a non-polar structure halfway to the reversed crystal, and each one that DFT was given couldn't be relaxed, or changed too far as it relaxed. The search found only far references, which take a large shear, or a shift of over 1.2 Å for some atom or 0.56 Å as a root mean square. A real crystal may well not switch by so long a route.", "The remaining notes are on the crystal's structure and ground state.", "In r²SCAN+rVV10, a gap as narrow as this crystal's is often half the real one, or less."]}, "run_times": {"this_calculation": ["r²SCAN+rVV10 relaxation (4 atoms, 192 k-points, 12 steps): 21 s on 4 vCPUs (AMD EPYC).", "r²SCAN+rVV10 relaxation, 2 runs (4 atoms): 13 s (500 k-points, 6 steps) and 15 s (2,304 k-points, 5 steps) on 16 vCPUs (AMD EPYC).", "Together these used 8.9 vCPU-minutes."]}}